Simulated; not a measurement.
{"formula": "FrCl", "space_group": "Pm-3m", "property": "spin–orbit splittings at the band edges", "method": {"name": "r²SCAN with spin–orbit coupling", "program": "dft", "known_error": "In our tests on 11 semiconductors with no atom heavier than tellurium, r²SCAN's split-off energies were typically 5% under the measured ones (in Carrier and Wei, arXiv:cond-mat/0403409), while its gaps are usually too narrow, and its spin splittings have had only one test against measurement (Sakano et al., arXiv:1205.3005)."}, "notes": ["The bands, and so the gap, were made self-consistent with spin–orbit coupling, with no atom moved.", "The crystal has an inversion, which with time reversal keeps every level twofold, so no band's spins are split.", "The remaining notes are on the crystal's structure and ground state.", "Nearly all the compounds of Fr from which the hull is built are copies of like elements' compounds, so a missing competing phase is likelier than usual.", "The gap of a halide in r²SCAN+rVV10 is typically 25 to 35% too narrow, by our tests.", "With spin–orbit coupling a gap in r²SCAN+rVV10 is usually too narrow, so it needn't be nearer the real one than the gap without."], "structure": {"cell": {"a": 4.172}, "sites": [["Fr", "1a", 0, 0, 0], ["Cl", "1b", 0.5, 0.5, 0.5]], "relaxed_in": "r²SCAN+rVV10", "starting_structure": "a guess, made by putting other elements into another crystal's structure, with its cell estimated from like compounds, by learned potentials and a fit to DFT's volumes"}, "values": {"r²SCAN_gap_without_the_coupling_eV": 5.45, "r²SCAN_gap_with_the_coupling_eV": 5.29, "valence_top_at": "Γ", "conduction_bottom_at": "Γ", "valence_split_off_energy_eV": 0.42, "valence_spin_splitting_meV": 0, "valence_spin_splitting_coefficient_α_eV_Å": 0, "conduction_spin_splitting_meV": 0, "conduction_spin_splitting_coefficient_α_eV_Å": 0}, "ground_state": {"method": "r²SCAN+rVV10", "program": "dft", "energy_above_hull_meV_per_atom": 0, "magnetic_order": "none"}, "notes_on_the_results": {"notes": ["Without the coupling, the valence edge at Γ is a threefold level. With it, the edge there is fourfold, counting spins, and a twofold level lies 422 meV lower, which is the split-off energy.", "Without the coupling, the conduction edge isn't a threefold level that lies clear of the other bands, so it gets no split-off energy."]}, "run_times": {"this_property": ["r²SCAN single point, 2 runs (2 atoms): 2 s (128 k-points) and 4 s (500 k-points) on 4 vCPUs (Intel Xeon).", "r²SCAN single point with band energies, 2 runs (2 atoms, 128 k-points): 2 s (bands at 48 k-points) and 3 s (bands at 2 k-points) on 4 vCPUs (Intel Xeon).", "r²SCAN+SOC single point with band energies (2 atoms, 128 k-points, with a search for the band edges over many further k-points): 25 s on 4 vCPUs (Intel Xeon).", "Together these used 2.4 vCPU-minutes."]}}